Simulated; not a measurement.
{"formula": "AgAlO2", "space_group": "P6_3/mmc", "property": "electronic permittivity and Born charges", "method": {"name": "HSE06 perturbation theory, with the ions held, on the structure from r²SCAN", "program": "dft", "known_error": "In our tests of HSE06 on 19 crystals without moments, the electronic permittivity was typically 2% from the measured one, and at worst 35% too low."}, "notes": ["The indices and the reflectance, at normal incidence, hold well below the gap and above the vibrations, and the polarisability is by Clausius and Mossotti's relation. A single permittivity is a mean over directions, and the single index and the reflectance follow from the mean electronic permittivity. The principal indices are listed lowest first, and the birefringence is their spread.", "Tensors have x along a and y in the plane of a and b, and a Born tensor is that of the atom at its site's listed position, with a row for each direction of the field.", "The structure's stability wasn't tested in HSE06.", "The remaining notes are on the crystal's structure and ground state.", "r²SCAN puts Cu's and Ag's filled d levels too high, so such a compound's gap is typically 0.8 to 1.5 eV too narrow, and can close."], "values": {"electronic_permittivity": 4.89, "refractive_index": 2.21, "principal_refractive_indices": [2.149, 2.24, 2.24], "birefringence": 0.091, "reflectance_below_the_gap": 0.142, "electronic_polarisability_Å3_per_formula_unit": 5.93, "electronic_permittivity_tensor": [[5.02, 0, 0], [0, 5.02, 0], [0, 0, 4.62]], "born_charges_e": [{"site": "Ag", "mean": 1.17, "tensor": [[0.87, 0, 0], [0, 0.87, 0], [0, 0, 1.77]]}, {"site": "Al", "mean": 3.09, "tensor": [[3.13, 0, 0], [0, 3.13, 0], [0, 0, 3.0]]}, {"site": "O", "mean": -2.13, "tensor": [[-2.0, 0, 0], [0, -2.0, 0], [0, 0, -2.39]]}]}, "structure": {"cell": {"a": 2.88, "c": 12.26}, "sites": [["Ag", "2c", "1/3", "2/3", 0.25], ["Al", "2a", 0, 0, 0], ["O", "4f", "1/3", "2/3", 0.0779]], "relaxed_in": "r²SCAN", "starting_structure": "a measured one from the Crystallography Open Database"}, "ground_state": {"method": "r²SCAN", "program": "dft", "energy_above_hull_meV_per_atom": 0, "magnetic_order": "none"}, "run_times": {"this_property": ["HSE06 single point (8 atoms, 72 k-points): 9 s on 16 vCPUs (AMD EPYC).", "HSE06 DFPT permittivity and Born charges with their ground state (8 atoms, 72 k-points, 72-point k-mesh for the field's response in a reduced basis, 16-point k-mesh for the exact exchange in that response): 3.2 min on 16 vCPUs (AMD EPYC).", "Together these used 53 vCPU-minutes."]}}